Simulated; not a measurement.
{"formula": "BaAl2TiO6", "space_group": "C2/c", "property": "spin–orbit splittings at the band edges", "method": {"name": "r²SCAN with spin–orbit coupling", "program": "dft", "known_error": "In our tests on 11 semiconductors with no atom heavier than tellurium, r²SCAN's split-off energies were typically 5% under the measured ones (in Carrier and Wei, arXiv:cond-mat/0403409), while its gaps are usually too narrow, and its spin splittings have had only one test against measurement (Sakano et al., arXiv:1205.3005)."}, "notes": ["The bands, and so the gap, were made self-consistent with spin–orbit coupling, with no atom moved.", "The crystal has an inversion, which with time reversal keeps every level twofold, so no band's spins are split.", "Coordinates of k are in the reciprocal axes of the conventional cell.", "The remaining notes are on the crystal's structure and ground state.", "In a wide-gap oxide of Ti, V, Nb, Ta, Mo or W, the gap in r²SCAN is typically 0 to 15% below the measured edge of absorption, by our tests."], "structure": {"cell": {"a": 8.602, "b": 11.494, "c": 6.236, "beta": 114.41}, "sites": [["Ba", "4e", 0, 0.1068, 0.25], ["Al", "8f", 0.122, 0.4285, 0.1552], ["Ti", "4e", 0, 0.7935, 0.25], ["O", "8f", 0.0772, 0.2829, 0.0277], ["O", "8f", 0.1206, 0.4598, 0.447], ["O", "8f", 0.1457, 0.0987, 0.7201]], "relaxed_in": "r²SCAN", "starting_structure": "a calculated one from the Alexandria database"}, "values": {"r²SCAN_gap_without_the_coupling_eV": 4.62, "r²SCAN_gap_with_the_coupling_eV": 4.62, "valence_top_at": "near k = (0, 0.25, 0)", "conduction_bottom_at": "near k = (0.17, 0, 0.37)", "valence_spin_splitting_meV": 0, "valence_spin_splitting_coefficient_α_eV_Å": 0, "conduction_spin_splitting_meV": 0, "conduction_spin_splitting_coefficient_α_eV_Å": 0}, "ground_state": {"method": "r²SCAN", "program": "dft", "energy_above_hull_meV_per_atom": 114, "magnetic_order": "none"}, "notes_on_the_results": {"notes": ["Without the coupling, neither edge is a threefold level that lies clear of the other bands, so no split-off energy is given."]}, "run_times": {"this_property": ["r²SCAN+SOC single point with band energies (20 atoms, 36 k-points, with a search for the band edges over many further k-points): 16 s on 16 vCPUs (AMD EPYC)."]}}